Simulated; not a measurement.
{"formula": "V2Co3Pt4", "space_group": "C2/m", "property": "magnetic moments under pressure", "method": {"name": "r²SCAN, from cells of slightly less and more volume with the shape and atoms relaxed, at 0 K", "program": "dft", "known_error": "In our tests of r²SCAN on three strongly magnetic metals, the net moment's fall with pressure was within 12% of the measured one in two of them, but three times too small in YFe₂, and in 29 crystals whose d ln m/d ln V was 1 or more, another meta-GGA found no magnetic order in half, and typically differed by a factor of two in the rest."}, "notes": ["The values leave out spin–orbit coupling.", "The remaining notes are on the crystal's structure and ground state.", "r²SCAN puts the magnetic metals Cr, Fe and Co too low in energy beside many of their compounds, so one that has been made can seem unstable, most of all where that element is among its competing phases.", "r²SCAN can give a metal moments that are too large, or that the real one lacks, and can choose the wrong order."], "caution": "Some of these results are doubtful; see the notes after them.", "values": {"log_moment_slope_with_log_volume": 1.81, "hydrostatic_bulk_modulus_GPa": 215}, "structure": {"cell": {"a": 8.423, "b": 3.828, "c": 7.907, "beta": 109.03}, "sites": [["V", "4i", 0.3236, 0, 0.7638], ["Co", "2a", 0, 0, 0], ["Co", "4i", 0.3396, 0, 0.449], ["Pt", "4i", 0.0131, 0, 0.3333], ["Pt", "4i", 0.336, 0, 0.111]], "relaxed_in": "r²SCAN", "starting_structure": "a calculated one from the Alexandria database"}, "ground_state": {"method": "r²SCAN", "program": "dft", "energy_above_hull_meV_per_atom": 56, "magnetic_order": "ferrimagnetic"}, "notes_on_the_results": {"notes": ["With 2% less and more volume (steps of 0.02 in ln V), and the shape and atoms relaxed, in the same magnetic order, the pressure changes by +4.57 and −4.01 GPa, which is a bulk modulus of 215 GPa. Each 1% of volume changes a by 0.37%, b by 0.38% and c by 0.31%, and the angles too.", "The integral of the spin density's size, which is 1.00 μB per atom, changes by −3.75% when squeezed and by +3.50% when stretched, so d ln m/d ln V is 1.81. The net moment changes by +0.004 and +0.038 μB per formula unit.", "Its elastic constants didn't settle whether the structure is mechanically stable, and these results are for it with its symmetry kept."]}, "run_times": {"this_property": ["r²SCAN relaxation in a fixed cell, 9 runs (9 atoms, 756 k-points, spin-polarised): from 31 s (3 steps) to 2.5 min (4 steps) on 16 vCPUs, summing to 12 min."]}}